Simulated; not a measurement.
{"formula": "CrWO4", "space_group": "Cmmm", "property": "Raman spectrum", "method": {"name": "harmonic modes at Γ, from force constants by displacements in r²SCAN+U", "program": "The DFT code, with our own scripts for the modes and their symmetries", "known_error": "In our tests on 11 magnets with a gap, ten of them with a U, half of 62 measured Raman lines were met within 1.2%, and nine in ten within 3.8%."}, "notes": ["Only a few kinds of bond are examined in naming a mode's motion, so it may also stretch others.", "Scattering by magnons is left out.", "The values leave out spin–orbit coupling.", "The remaining notes are on the crystal's structure and ground state.", "The gap in r²SCAN+U may be too narrow, but a U on Mo or W can also open a gap in a crystal that is really a metal.", "The magnetic orders were compared without spin–orbit coupling, which is strong on W, and can change which is lowest.", "r²SCAN+U can choose the wrong magnetic order, or give one to a crystal that really has none."], "caution": "The crystal's structure or ground state is in some doubt; see the notes after the results.", "values": {"lines_allowed_by_symmetry": 6, "strongest_line_cm-1": null, "strongest_line_percent_of_area": null, "strongest_line_efficiency_1e-9_per_cm_per_sr": null, "total_efficiency_1e-9_per_cm_per_sr": null, "lines": [{"frequency_cm-1": 167, "symmetry": "B1g", "kinetic_energy_and_motion": "O 100%"}, {"frequency_cm-1": 417, "symmetry": "B1g", "kinetic_energy_and_motion": "O 100%"}, {"frequency_cm-1": 458, "symmetry": "B2g", "kinetic_energy_and_motion": "O 100%; stretches Cr–O"}, {"frequency_cm-1": 582, "symmetry": "B3g", "kinetic_energy_and_motion": "O 100%; stretches W–O"}, {"frequency_cm-1": 675, "symmetry": "Ag", "kinetic_energy_and_motion": "O 100%; stretches W–O and Cr–O"}, {"frequency_cm-1": 822, "symmetry": "Ag", "kinetic_energy_and_motion": "O 100%; stretches W–O and Cr–O"}], "optical_modes_by_where_symmetry_allows_them": {"Raman": "2Ag + 2B1g + B2g + B3g", "infrared": "3B1u + 3B2u + 3B3u"}}, "structure": {"cell": {"a": 6.367, "b": 6.48, "c": 3.109}, "sites": [["Cr", "2a", 0, 0, 0], ["W", "2c", 0.5, 0, 0.5], ["O", "4h", 0.1997, 0, 0.5], ["O", "4i", 0, 0.305, 0]], "relaxed_in": "r²SCAN+U (U = 1 eV on Cr and 3 eV on W)", "starting_structure": "a calculated one from the Materials Project"}, "ground_state": {"method": "r²SCAN+U", "program": "dft", "energy_above_hull_meV_per_atom": 0, "magnetic_order": "ferromagnetic"}, "notes_on_the_results": {"notes": ["The lines' areas aren't calculated. The DFT code gives a magnet's only in a GGA, and in PBEsol without a U this one has no gap, or almost none.", "A separate calculation of its harmonic spectrum, by frozen waves, found no imaginary mode at its own wavevectors.", "The remaining notes are on the crystal's structure and ground state.", "The gap depends on the magnetic order: on the k-points of the final runs in r²SCAN+U, an order with opposed spins at +12.1 meV per Cr or W atom has a gap about 0.5 eV wider than the given order's.", "A U works against bonds between atoms of Mo or W, and favours moments in their place. In this crystal, atoms of Mo or W have moments, and their polyhedra share edges or faces. Not all such neighbours really bond. But if these do, their moments, their couplings and the gap may be false, and a form with shorter bonds may be more stable. An oxide may also seem much more stable than it is: of 36 with such moments, the U lowered the energy above the hull in 28, and by over 100 meV per atom in 11."]}, "run_times": {"this_property": ["r²SCAN+U finite-difference Γ-point phonons with their ground state (6 atoms, 350 k-points, spin-polarised): 39 s on 16 vCPUs (AMD EPYC).", "PBEsol single point (6 atoms, 128 k-points, spin-polarised): 6 s on 4 vCPUs (AMD EPYC).", "Together these used 11 vCPU-minutes."]}}